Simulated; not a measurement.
{"formula": "PbHg2TeO6", "space_group": "R-3", "property": "refractive index and optical absorption", "method": {"name": "r²SCAN by independent particles, moved to HSE06's gap, without excitons, local fields, phonons or spin–orbit coupling", "program": "dft", "known_error": "In our tests on 54 crystals with direct gaps over 1.2 eV, it missed the refractive index measured below the gap by 3% on average, while Abbe numbers were about a quarter too high, and absorption near the edge was often only half the measured."}, "notes": ["If p, d or f levels of Pb, Hg and Te form a band edge, spin–orbit coupling mixes them, which can shrink the spread between polarisations.", "The onsets share the error of HSE06's gap. In our tests on 150 semiconductors to which it gave 1 to 4 eV, HSE06 missed the measured gap by 0.3 eV on average, and was up to about 1 eV too narrow in ionic ones.", "Coordinates of k are in the reciprocal axes of the conventional cell.", "The remaining notes are on the crystal's structure and ground state.", "The gap in r²SCAN is typically 20 to 30% too narrow, by our tests."], "caution": "Some of these results are doubtful; see the notes after them.", "structure": {"cell": {"a": 5.844, "c": 14.71}, "sites": [["Pb", "3a", 0, 0, 0], ["Hg", "6c", 0, 0, 0.2489], ["Te", "3b", 0, 0, 0.5], ["O", "18f", 0.0107, 0.2755, 0.5769]], "relaxed_in": "r²SCAN", "starting_structure": "a calculated one from the Alexandria database"}, "values": {"refractive_index_at_long_wavelengths": 2.33, "electronic_permittivity": 5.44, "refractive_index_at_589_nm": 2.52, "refractive_index_at_589_nm_by_polarisation": {"across c": 2.59, "along c": 2.36}, "birefringence_at_long_wavelengths": 0.183, "birefringence_at_589_nm": 0.237, "abbe_number": null, "onset_of_direct_absorption_at_1_per_μm_eV": 2.83, "onset_above_band_gap_eV": 0.59, "onset_of_direct_absorption_at_10_per_μm_eV": 2.98, "direct_absorption_at_589_nm_per_μm": 0, "efficiency_of_an_ideal_solar_cell_0.5_μm_thick_by_direct_absorption_percent": 5.0}, "ground_state": {"method": "r²SCAN", "program": "dft", "energy_above_hull_meV_per_atom": 42, "magnetic_order": "none"}, "notes_on_the_results": {"notes": ["Every transition is moved up by 0.72 eV, which makes the least direct gap 2.83 eV, as in HSE06. The band gap in HSE06 is 2.23 eV, and without phonons nothing is absorbed between the two.", "The transition across r²SCAN's least direct gap, at the zone-boundary point k = (0, 0, 1.5), is allowed: its Kane energy 2|p|²/m is 1.02 eV, as a mean over polarisations (0.00 across c and 3.0 along c).", "Some polarisation reaches 1 per μm at 2.83 eV, and at 2.93 eV all of them do, a spread of 0.10 eV. By axis, it is first reached at 2.93 eV across c and 2.83 eV along c.", "Up to 10 eV, the mean ε₂, smoothed by 0.1 eV, has peaks of 5.5 at 3.2 eV, 4.6 at 4.4 eV, 3.8 at 6.2 eV and 4.0 at 7.5 eV.", "The mean index rises by 0.2197 from 656 to 486 nm, for an Abbe number of 6.9, which doesn't count, since with phonons the crystal would absorb some of that light across its indirect gap.", "Sunlight (AM1.5G) offers 10.0 mA/cm² above the band gap of 2.23 eV, of which a film 500 nm thick on a mirror, with no reflection at its front, absorbs 2.9 by direct transitions. With only the radiative loss of a perfect absorber with that gap, a film's efficiency would be 5.0%. With so indirect a gap a real film also absorbs with a phonon's help, as silicon does, and could be far more efficient.", "Spin–orbit coupling, which is left out, narrows the least direct gap by 0.07 eV, and may move the onsets by as much."]}, "run_times": {"this_property": ["HSE06 single point with band energies (10 atoms, 4×4×4 k-mesh, bands at 2 k-points): 21 s on 16 vCPUs (Intel Xeon).", "r²SCAN single point with independent-particle optics (10 atoms, 5×5×5 k-mesh, 85 bands, k·p interpolation between the k-points): 56 s on 4 vCPUs (Intel Xeon).", "r²SCAN single point with independent-particle optics (10 atoms, 5×5×5 k-mesh, 1 k-point for the optics, 15 empty bands): 18 s on 4 vCPUs (Intel Xeon).", "Together these used 11 vCPU-minutes."]}}